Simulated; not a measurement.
{"formula": "Mn2FeNi", "space_group": "P4mm", "property": "magnetocrystalline anisotropy and orbital moments", "method": {"name": "r²SCAN with spin–orbit coupling, in the projected form, by second variation, summed by tetrahedra", "program": "dft", "known_error": "On 20 ferromagnetic metals in our tests, given their measured structures and orders, it had the measured easy direction for 16 and the anisotropy constant within a factor of two for 10, but another order can reverse its sign. r²SCAN has no unique form for spins that can tilt. On 60 random magnets with small cells, in the DFT code but with smearing, older PAW data and coarser k-meshes, the spin–orbit part in its multicollinear form, which we trust less, differed from the projected form's by a median of 21%, and had the other sign for 6. In the projected form, second variation came within 10% of self-consistent runs for 56 of the 58 of those that had both."}, "notes": ["The anisotropy is for 0 K, and includes the dipolar energy. We haven't tested the orbital moments against measurements.", "The remaining notes are on the crystal's structure and ground state.", "r²SCAN puts the magnetic metals Cr, Fe and Co too low in energy beside many of their compounds, so one that has been made can seem unstable, most of all where that element is among its competing phases.", "r²SCAN can give a metal moments that are too large, or that the real one lacks, and can choose the wrong order.", "r²SCAN's large moments on Mn made several metals' volumes over 5% too large in our tests."], "caution": "The crystal's structure or ground state is in some doubt; see the notes after the results.", "structure": {"cell": {"a": 2.734, "c": 6.821}, "sites": [["Mn", "1a", 0, 0, 0], ["Mn", "1b", 0.5, 0.5, 0.2782], ["Fe", "1a", 0, 0, 0.5324], ["Ni", "1b", 0.5, 0.5, 0.7553]], "relaxed_in": "r²SCAN", "starting_structure": "a calculated one from the Alexandria database"}, "values": {"anisotropy_constant_MJ_per_m3": -2.13, "anisotropy_energy_meV_per_magnetic_atom": -0.17, "easy_plane_at_right_angles_to": "c", "direction_is_clear_of_the_k_point_error": true, "orbital_moments_μB": {"spins along c": {"Mn1": 0.009, "Mn2": 0.006, "Fe": 0.046, "Ni": 0.055}, "spins along a": {"Mn1": 0.012, "Mn2": 0.007, "Fe": 0.048, "Ni": 0.049}}}, "ground_state": {"method": "r²SCAN", "program": "dft", "energy_above_hull_meV_per_atom": 58, "magnetic_order": "antiferromagnetic"}, "notes_on_the_results": {"notes": ["In the calculated order, spins are parallel out to 2.60 Å, and opposed in all of the Mn1–Mn2 pairs at 2.71 Å and in none of the Fe–Fe pairs at 2.73 Å. An element's sites are numbered as they come in the structure. The real crystal's pattern can be another.", "Spin–orbit coupling is added to the collinear state by second variation. In r²SCAN the spin moments within atomic spheres are Mn1 ±3.71, Mn2 ±3.47, Fe ±3.06, Ni ±0.96 μB. The magnetic atoms are taken to be those of Mn1, Mn2, Fe and Ni.", "The spins lie in the plane at right angles to c. Along c they cost 0.169 meV per magnetic atom more, so K = −2.13 MJ/m³, to within about 0.01 from the k-points and how they are summed.", "In meV per magnetic atom, the energy along a less that along c is made of +0.002 from spin–orbit coupling in second variation with smearing, +0.002 from removing the smearing and −0.173 from the dipolar fields between the atoms (without a sample's shape). Half the change in each element's spin–orbit energy is Mn +0.010, Fe +0.000, Ni −0.008. That splits what two elements cause together equally between them, and would add up to the first part if second order were exact. The shares leave out what removing the smearing adds, so they are at best a rough guide to which element causes the anisotropy.", "Orbital moments are means over a site's atoms, projected on orthogonalised (Löwdin) atomic orbitals, in second variation, and positive where parallel to the atom's spin.", "The dipolar part is summed over the spin density of the run without spin–orbit coupling. It leaves out each atom's field on itself, taking an atom to be all the points that lie nearest to it.", "In its projected form, r²SCAN sees the spin density only along the direction that is being tested, so a tilt of the spins away from that direction has no exchange field.", "The finest k-mesh has 3,200 points. The directions' energies are summed on it by tetrahedra, which have no smearing but converge more slowly with the k-mesh. The density, the spin and orbital moments and the elements' shares have a Gaussian smearing of 0.1 eV. The PAW data and the cutoff, of 561 eV, are the defaults of the DFT code.", "The remaining notes are on the crystal's structure and ground state.", "The crystal's relaxation moved far from the starting structure.", "The crystal's relaxation began in space group Pmm2 with 4 atoms in the primitive cell, and ended within 0.03 Å of the higher symmetry of space group P4mm."]}, "run_times": {"this_property": ["r²SCAN single point (8 atoms, 400 k-points, spin-polarised): 12 s on 4 vCPUs (Intel Xeon).", "NumPy and SciPy, dipolar sum over the spin density: 2 s on 4 vCPUs (Intel Xeon).", "r²SCAN single point with force-theorem magnetic anisotropy, continued from the converged state (8 atoms, 400 k-points, 3,200-point k-mesh for the non-self-consistent bands, spin-polarised): 3.0 min on 4 vCPUs (Intel Xeon).", "Together these used 13 vCPU-minutes."]}}